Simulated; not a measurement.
{"defect": "interstitial O", "place": "1.2 Å into the amorphous SiO₂ from interface 1, orthorhombic Hf₀.₅Zr₀.₅O₂(100) under amorphous SiO₂", "stack": "orthorhombic Hf₀.₅Zr₀.₅O₂(100) on amorphous SiO₂", "series": ["interstitial O in a stack of orthorhombic Hf₀.₅Zr₀.₅O₂(100) on amorphous SiO₂, by its depth at interface 1, orthorhombic Hf₀.₅Zr₀.₅O₂(100) under amorphous SiO₂"], "model": "The clean cell has 261 atoms and is 11.3 × 11.3 Å in the plane. It repeats 13 Å of orthorhombic Hf₀.₅Zr₀.₅O₂ and 13 Å of amorphous SiO₂, with no vacuum. The periodic stack has 13 Å of orthorhombic Hf₀.₅Zr₀.₅O₂(100), at its own lattice, and 13 Å of amorphous SiO₂, with two abrupt interfaces and no hydrogen. The crystal's longest axis is normal to the interfaces, so it is polarised along them, and not across them. The glass was melted and quenched between the crystal's faces, with springs to keep the crystal whole, on the learned potential NEP89, and then annealed on the learned potential PET-MAD, while a restraint kept the layers from polarising along the normal. This one was chosen from 8 that r²SCAN relaxed, by their energies, gaps, built-in fields and odd coordinations. It was made with Hf, of which Zr then replaced half, in an ordered pattern. r²SCAN aged it by keeping whichever of 252 local disturbances lowered it, and relaxed its atoms and its period. It is one model of many possible local structures.", "method": "Plane-wave PAW DFT in our DFT code, with waves that fade out about a cutoff of 510 eV and end at 561, the one k-point (¼, ¼, ¼) and 0.01 eV of Gaussian smearing. The meta-GGA r²SCAN and the screened hybrid HSE06 each relaxed all the atoms, at a fixed lattice. The learned potential PET-MAD, which knows no charge, relaxed 76 starts near this site and proposed 32 forms. Rough neutral single points, and then the relaxed states' orbitals, suggested which charges could be stable with the Fermi level between about -0.5 and 6.9 eV on HSE06's scale below. No charge past ±4 was tried, nor past ±2 in a cell that differs from the clean one only by an O atom or an added H. r²SCAN relaxed the likeliest forms, and some that were built by rule, with the charge +2, +1, 0, −1 or −2. In each charge that it held, it also relaxed any new form among the lowest two that another learned potential found from those forms and 32 or more distortions. That search had two rounds, whose starts and forms are counted together, repeats included. The second had more and other distortions, and handed up to twice as many forms to r²SCAN. HSE06 relaxed the lowest of them and further starts, with the charge +2, +1, 0, −1 or −2. Each charge's lowest state was then solved again, in every functional, with a free spin and a search for lower electronic states. A charge counts only if it stays at the defect. Its periodic images are removed by this study's own solution of Komsa and Pasquarello's model, with a Gaussian charge and a fitted dipole between layers of calculated permittivity, lined up at the far atoms. As a check, HSE06 relaxed each state again in a cell of twice the area, without that search. A layer's band edges are calculated apart, in the same functional on a k-mesh, and lined up by the potential at its inner atoms. They are the bulk material's, and lack a thin layer's confinement, though a monolayer's are those of the lone sheet. A crystal's have r²SCAN's shift from spin–orbit coupling, which nothing else has, and a glass's lie in the tails of its bands. No energy has vibrations or temperature.", "known_errors": "Against 10 measured levels of dangling bonds at Si and SiC under SiO₂, HSE06 was 0.58 eV off on average (28% of the gap). That failed our check, as it did no better between like cases than predicting no change. On Si its +1/0 levels were on average 0.31 eV too low (28%), and its 0/−1 levels 0.13 eV too high (12%). On SiC those of a C adatom over a second-layer C, which may not be the measured centre, were 2.01 eV too high (62%). Against 46 measured levels of main-group defects in bulk crystals, placed in the middle of such stacks' channels, HSE06 gave a value for 43, and was 0.13 eV off on average (7% of the gap). That missed our marks, but beat predicting no change between like cases. Against 24 measured levels of transition metals placed likewise, HSE06 was 0.18 eV off on average (13% of the gap). That passed our check. Against 9 measured levels in insulators, which are less surely assigned, HSE06 gave a value for 7, and was 0.54 eV off on average (8% of the insulator's calculated gap), mostly too low. That missed our marks, but beat predicting no change between like cases. Against 36 measured valence offsets at insulators, HSE06 was 0.73 eV off on average (36% of their size), mostly too low. That missed our marks, but beat predicting no change between like cases. HSE06's isotropic hyperfine couplings were a median of 22% from 9 measured ones. That missed our marks, but beat predicting no change between like cases. A 4×4 k-mesh moved r²SCAN's formation energies of seven defects by up to 0.03 eV (about 1%) in a stack on Si that is 12 Å wide, and a Si vacancy's by 0.18 eV (about 5%) in one of 11 Å. The search for forms had one round unless the method says two, and it can miss a lower one, above all in a glass. After one round, a harder search put some charge over 0.1 eV lower in r²SCAN in 18 of 70 random defects, by 0.55 eV on average (19% of those formation energies) and up to 1.3. After two, a third round did so in 8 of 50 others, by 0.47 eV on average (23% of those formation energies) and up to 1.0. A state with fewer than two unpaired electrons had our DFT code's light search for lower electronic states, and its standard one lowered none of 180 such states. In 139 defects, VASP's r²SCAN levels on the same structures differed by 0.02 eV on average (0.8% of the first layer's HSE06 gap).", "notes": ["In HSE06 these atoms have left their sites in the clean stack, by up to 2.3 Å: in charge +2, O147, Si187 and O199; in charge +1, O147. The energies and levels of such a charge include that rearrangement.", "In charge −1 and −2 the atoms ended in different forms in HSE06 and r²SCAN, so part of their difference is one of structure.", "In HSE06's charge +2 and +1 the added atom has pushed one of the stack's own over 2 Å away. The place given is the added atom's, and the trap may lie several Å from it.", "In HSE06's charge −2 the atoms that have moved or rebonded reach nearly or right across the cell, so that form may need its own periodic images. ", "The defect may have further levels in its own layer's wider gap, since a charge whose orbital lies in the bands of orthorhombic Hf₀.₅Zr₀.₅O₂ can't be kept on it here.", "In charge +1 it lies 3.4 Å into the amorphous SiO₂ from interface 1, orthorhombic Hf₀.₅Zr₀.₅O₂(100) under amorphous SiO₂."], "conventions": "Edges, levels and orbitals count from each functional's own valence edge of orthorhombic Hf₀.₅Zr₀.₅O₂, where that layer comes nearest to the defect. A formation energy has the Fermi level there, and exchanges atoms with O₂ molecules. Atoms keep their numbers in the clean stack. The near atoms' places count from the defect's centre, with z across the layers. Each is at its periodic image nearest that, so a bond may cross the cell's edge. An IAO charge is an atom's charge in our DFT code's intrinsic atomic orbitals. A distortion includes any shift of whole layers against each other, which so small a cell can exaggerate.", "band_edges_eV": {"HSE06": {"orthorhombic Hf₀.₅Zr₀.₅O₂": {"valence": 0.0, "conduction": 5.57}, "amorphous SiO₂": {"valence": -0.54, "conduction": 6.94}}, "HISS": {"orthorhombic Hf₀.₅Zr₀.₅O₂": {"valence": 0.0, "conduction": 6.44}, "amorphous SiO₂": {"valence": -0.58, "conduction": 7.96}}, "TASK": {"orthorhombic Hf₀.₅Zr₀.₅O₂": {"valence": 0.0, "conduction": 5.2}, "amorphous SiO₂": {"valence": -0.53, "conduction": 7.97}}, "r²SCAN": {"orthorhombic Hf₀.₅Zr₀.₅O₂": {"valence": 0.0, "conduction": 4.45}, "amorphous SiO₂": {"valence": -0.44, "conduction": 5.92}}, "G₀W₀ from HSE06, in the bulk crystal, on HSE06's scale, with no like correction to the defect's levels": {"known_error": "G₀W₀'s edges aren't shown to be better than the hybrids'. It has no vertex terms or vibrations, its gap of Si is 1.41 eV, or 26% over the 1.12 measured at room temperature, and a start from r²SCAN made seven crystals' gaps 6 to 15% narrower.", "orthorhombic Hf₀.₅Zr₀.₅O₂": {"valence": -0.77, "conduction": 5.62}}}, "lowest held charges as the Fermi level rises through the gap of orthorhombic Hf₀.₅Zr₀.₅O₂": {"HSE06": ["+2", "+1", "0", "−2"], "HISS": ["+2", "+1", "0", "−2"], "TASK": ["+1", "0", "−2"], "r²SCAN": ["+1", "0", "−2"]}, "charge_transition_levels": [{"charges": "+2/+1", "eV": {"HSE06": 0.66, "HISS": 1.18, "TASK": -0.76, "r²SCAN": -0.12}, "against orthorhombic Hf₀.₅Zr₀.₅O₂": {"in the gap": ["HSE06", "HISS"], "under the valence edge": ["TASK", "r²SCAN"]}, "in_HSE06": {"both_charges_can_be_the_lowest": true, "mass_weighted_distortion_angstrom_root_u": 24.8, "note": "The two charges differ in their bonds, so the distortion and any relaxation energy include that rebonding, which may have a barrier.", "from the edges of orthorhombic Hf₀.₅Zr₀.₅O₂, eV": {"over_valence": 0.66, "under_conduction": 4.9}, "from the edges of amorphous SiO₂, eV": {"over_valence": 1.2, "under_conduction": 6.27}, "eV in a cell of twice the area": 0.76}}, {"charges": "+1/0", "eV": {"HSE06": 1.79, "HISS": 2.32, "TASK": 1.6, "r²SCAN": 0.95}, "against orthorhombic Hf₀.₅Zr₀.₅O₂": {"in the gap": ["HSE06", "HISS", "TASK", "r²SCAN"]}, "in_HSE06": {"both_charges_can_be_the_lowest": true, "mass_weighted_distortion_angstrom_root_u": 16.3, "note": "The two charges differ in their bonds, so the distortion and any relaxation energy include that rebonding, which may have a barrier.", "from the edges of orthorhombic Hf₀.₅Zr₀.₅O₂, eV": {"over_valence": 1.79, "under_conduction": 3.78}, "from the edges of amorphous SiO₂, eV": {"over_valence": 2.32, "under_conduction": 5.15}, "eV in a cell of twice the area": 1.71}}, {"charges": "0/−1", "eV": {"HSE06": 2.74, "HISS": 3.27, "TASK": 1.83, "r²SCAN": 1.74}, "against orthorhombic Hf₀.₅Zr₀.₅O₂": {"in the gap": ["HSE06", "HISS", "TASK", "r²SCAN"]}, "in_HSE06": {"both_charges_can_be_the_lowest": false, "mass_weighted_distortion_angstrom_root_u": 12.8, "note": "The two charges differ in their bonds, so the distortion and any relaxation energy include that rebonding, which may have a barrier.", "from the edges of orthorhombic Hf₀.₅Zr₀.₅O₂, eV": {"over_valence": 2.74, "under_conduction": 2.82}, "from the edges of amorphous SiO₂, eV": {"over_valence": 3.28, "under_conduction": 4.19}, "at the fixed atoms of charge −1": {"vertical_level_eV": 0.29, "relaxation_energy_eV": 2.45}, "eV in a cell of twice the area": 2.82}}, {"charges": "0/−2", "eV": {"HSE06": 2.35, "HISS": 2.94, "TASK": 1.79, "r²SCAN": 1.51}, "against orthorhombic Hf₀.₅Zr₀.₅O₂": {"in the gap": ["HSE06", "HISS", "TASK", "r²SCAN"]}, "in_HSE06": {"both_charges_can_be_the_lowest": true, "mass_weighted_distortion_angstrom_root_u": 20.3, "note": "The two charges differ in their bonds, so the distortion and any relaxation energy include that rebonding, which may have a barrier.", "from the edges of orthorhombic Hf₀.₅Zr₀.₅O₂, eV": {"over_valence": 2.35, "under_conduction": 3.22}, "from the edges of amorphous SiO₂, eV": {"over_valence": 2.89, "under_conduction": 4.59}}}, {"charges": "−1/−2", "eV": {"HSE06": 1.96, "HISS": 2.6, "TASK": 1.75, "r²SCAN": 1.28}, "against orthorhombic Hf₀.₅Zr₀.₅O₂": {"in the gap": ["HSE06", "HISS", "TASK", "r²SCAN"]}, "in_HSE06": {"both_charges_can_be_the_lowest": false, "mass_weighted_distortion_angstrom_root_u": 19.8, "note": "The two charges differ in their bonds, so the distortion and any relaxation energy include that rebonding, which may have a barrier.", "from the edges of orthorhombic Hf₀.₅Zr₀.₅O₂, eV": {"over_valence": 1.96, "under_conduction": 3.61}, "from the edges of amorphous SiO₂, eV": {"over_valence": 2.49, "under_conduction": 4.98}, "at the fixed atoms of charge −1": {"vertical_level_eV": 5.51, "relaxation_energy_eV": 3.55}, "at the fixed atoms of charge −2": {"vertical_level_eV": 0.26, "relaxation_energy_eV": 1.7}}}], "U = E(q+1) + E(q−1) − 2E(q), in eV, by q": {"+1": {"HSE06": 1.12, "HISS": 1.14, "TASK": 2.37, "r²SCAN": 1.08}, "0": {"HSE06": 0.96, "HISS": 0.95, "TASK": 0.23, "r²SCAN": 0.78}, "−1": {"HSE06": -0.78, "HISS": -0.67, "TASK": -0.08, "r²SCAN": -0.46}}, "charge_states": [{"charge": "+2", "formation_energy_eV": {"HSE06": -1.5, "HISS": -2.57, "r²SCAN": 0.03}, "in_HSE06": {"net_spin_moment_mu_B": 0, "atoms": [{"atom": "O262", "bonds_angstrom": {"O199": 1.429, "Si187": 1.654}, "bond_angles_degrees": [106.6], "iao_charge": -0.45}, {"atom": "Hf47", "bonds_angstrom": {"O130": 1.959, "O134": 2.0, "O101": 2.048, "O120": 2.053, "O190": 2.077}, "iao_charge": 1.62, "iao_charge_in_the_clean_stack": 1.56}, {"atom": "O147", "bonds_angstrom": {"Si187": 1.623, "Zr43": 2.106, "Hf48": 2.355}, "bond_angles_degrees": [103.6, 106.7, 113.8], "iao_charge": -0.88, "iao_charge_in_the_clean_stack": -0.86}, {"atom": "O199", "bonds_angstrom": {"O205": 1.402, "O262": 1.429}, "bond_angles_degrees": [108.8], "iao_charge": 0.0, "iao_charge_in_the_clean_stack": -0.88}, {"atom": "Hf48", "bonds_angstrom": {"O128": 2.016, "O197": 2.031, "O107": 2.073, "O118": 2.119, "O241": 2.266, "O147": 2.355}, "iao_charge": 1.65, "iao_charge_in_the_clean_stack": 1.65}, {"atom": "O145", "bonds_angstrom": {"Si187": 1.641, "Si154": 1.648}, "bond_angles_degrees": [130.6], "iao_charge": -0.89, "iao_charge_in_the_clean_stack": -0.87}, {"atom": "Si187", "bonds_angstrom": {"O239": 1.594, "O147": 1.623, "O145": 1.641, "O262": 1.654}, "bond_angles_degrees": [101.0, 104.0, 108.5, 111.7, 114.9, 115.9], "iao_charge": 1.77, "iao_charge_in_the_clean_stack": 1.73}, {"atom": "O205", "bonds_angstrom": {"O199": 1.402, "Zr43": 2.15, "Hf49": 2.25}, "bond_angles_degrees": [106.8, 123.6, 126.8], "iao_charge": -0.42, "iao_charge_in_the_clean_stack": -0.86}], "new_bonds_angstrom": {"Hf48–O147": 2.35, "O145–Si187": 1.64, "Si187–O262": 1.65, "O199–O205": 1.4, "O199–O262": 1.43}, "broken_bonds_angstrom": {"Hf47–O147": 3.38, "Hf47–O199": 3.83, "Hf48–O145": 2.84, "Si187–O199": 2.48, "Si187–O205": 3.06}, "largest_move_of_a_host_atom_angstrom": {"within 5 Å": 2.25, "beyond": 0.37}, "included_correction_for_periodic_images_eV": 0.09, "near_atoms_angstrom": {"O199": [0.57, 0.2, -0.07], "O262": [-0.07, -0.89, 0.6], "O205": [-0.05, 0.38, -1.32], "Si187": [0.63, -2.27, 0.04], "O138": [-2.42, 0.12, 0.97], "O196": [-1.83, -1.6, -1.28], "O147": [1.1, -2.12, -1.51], "Si159": [-2.7, -1.2, 0.14], "Zr43": [-0.34, -1.2, -2.74], "Hf49": [-1.44, 2.05, -1.9], "O229": [-2.14, 2.49, -0.07], "O239": [2.0, -2.5, 0.82], "O132": [0.31, 3.12, -1.12], "Si176": [-3.01, 1.62, 0.96], "O237": [-2.34, -2.44, 1.14], "O145": [-0.34, -3.59, -0.05], "O137": [-2.99, 0.82, -1.91], "O115": [-0.88, 0.67, -3.64], "O130": [2.21, 1.43, -2.89], "O190": [3.75, -1.61, -1.25], "Si154": [-1.9, -3.81, 0.46], "Hf47": [3.52, 0.02, -2.52], "O128": [-0.27, -3.4, -3.11], "Hf48": [1.28, -4.35, -2.25], "O241": [3.16, -3.94, -1.06], "O134": [4.94, 0.75, -1.32], "O120": [3.69, -1.54, -3.84], "O197": [1.29, 5.38, -1.03], "O107": [2.55, -3.77, -3.79], "O101": [4.81, 0.66, -3.97], "O118": [1.49, 5.34, -3.57]}}, "change of HSE06's formation energy in a cell of twice the area, eV": -0.04, "higher_forms_without_the_electronic_search": {"r²SCAN": [{"eV_higher": 0.44, "net_spin_moment_mu_B": 0, "new_bonds_angstrom": {"Hf49–O250": 2.46, "Si187–O262": 1.69, "O205–O262": 1.38}, "broken_bonds_angstrom": {"Si187–O205": 2.38}}]}}, {"charge": "+1", "formation_energy_eV": {"HSE06": -0.83, "HISS": -1.39, "r²SCAN": -0.09}, "in_HSE06": {"net_spin_moment_mu_B": 1, "atoms": [{"atom": "O262", "bonds_angstrom": {"O205": 1.322}, "iao_charge": -0.16}, {"atom": "O205", "bonds_angstrom": {"O262": 1.322, "Si187": 1.686}, "bond_angles_degrees": [106.7], "iao_charge": -0.32, "iao_charge_in_the_clean_stack": -0.86}, {"atom": "Zr43", "bonds_angstrom": {"O147": 2.061, "O105": 2.07, "O196": 2.07, "O128": 2.088, "O115": 2.092, "O94": 2.102}, "iao_charge": 1.59, "iao_charge_in_the_clean_stack": 1.58}, {"atom": "Hf47", "bonds_angstrom": {"O134": 2.009, "O199": 2.029, "O130": 2.043, "O190": 2.103, "O101": 2.127, "O120": 2.149}, "iao_charge": 1.59, "iao_charge_in_the_clean_stack": 1.56}, {"atom": "O147", "bonds_angstrom": {"Si187": 1.622, "Zr43": 2.061, "Hf49": 2.332}, "bond_angles_degrees": [103.0, 120.3, 135.8], "iao_charge": -0.85, "iao_charge_in_the_clean_stack": -0.86}, {"atom": "Hf49", "bonds_angstrom": {"O137": 1.999, "O229": 2.0, "O126": 2.084, "O132": 2.191, "O147": 2.332, "O115": 2.358, "O250": 2.58, "O106": 2.745}, "iao_charge": 1.62, "iao_charge_in_the_clean_stack": 1.63}], "new_bonds_angstrom": {"Hf49–O147": 2.33, "Hf49–O250": 2.58, "O205–O262": 1.32}, "broken_bonds_angstrom": {"Zr43–O205": 4.5, "Hf47–O147": 3.77, "Hf49–O205": 4.06}, "largest_move_of_a_host_atom_angstrom": {"within 5 Å": 2.43, "beyond": 0.36}, "hirshfeld_spins": {"O262": 0.69, "O205": 0.27}, "hyperfine_couplings_MHz": [{"atom": "O262", "isotope": "O-17", "isotropic": -53.7, "principal_values": [-304.0, 70.7, 72.2]}, {"atom": "O205", "isotope": "O-17", "isotropic": -28.0, "principal_values": [-130.9, 21.4, 25.5]}, {"atom": "Si187", "isotope": "Si-29", "isotropic": 11.7, "principal_values": [10.7, 11.1, 13.2]}, {"atom": "O218", "isotope": "O-17", "isotropic": -5.4, "principal_values": [-10.6, -2.9, -2.8]}], "localised_orbitals": [{"eV": -0.25, "spin": "up", "filling": 1.0, "share_on_the_near_atoms": 0.63, "largest_shares": {"O262": 0.28, "O205": 0.26, "O218": 0.05}}, {"eV": 0.16, "spin": "up", "filling": 1.0, "share_on_the_near_atoms": 0.96, "largest_shares": {"O262": 0.63, "O205": 0.26}}, {"eV": 0.63, "spin": "down", "filling": 1.0, "share_on_the_near_atoms": 0.97, "largest_shares": {"O262": 0.66, "O205": 0.25}}, {"eV": 4.42, "spin": "down", "filling": 0.0, "share_on_the_near_atoms": 0.98, "largest_shares": {"O262": 0.66, "O205": 0.26}}], "included_correction_for_periodic_images_eV": -0.02, "near_atoms_angstrom": {"Si187": [1.17, 0.04, -0.24], "O147": [-0.03, 0.29, -1.31], "O205": [0.62, 0.59, 1.26], "O239": [1.4, -1.6, -0.22], "O138": [-2.21, -0.12, 0.99], "O262": [1.36, -0.03, 2.17], "O199": [2.55, 0.63, -0.72], "O196": [-1.78, -1.71, -1.34], "Si159": [-2.51, -1.44, 0.15], "Zr43": [-0.42, -1.11, -2.78], "O229": [-1.97, 2.29, -0.04], "O132": [0.5, 2.81, -1.05], "Hf49": [-1.37, 2.09, -1.94], "Si176": [-2.83, 1.39, 0.97], "O237": [-1.89, -2.69, 0.97], "O137": [-2.86, 0.76, -1.96], "O115": [-0.9, 0.67, -3.76], "O130": [2.29, 1.45, -3.22], "Hf47": [3.58, 0.11, -2.39], "O190": [3.83, -1.7, -1.33], "O128": [-0.05, -3.13, -3.13], "O94": [1.11, -0.87, -4.2], "O105": [-2.04, -1.68, -3.93], "O106": [0.37, 2.93, -3.89], "O250": [-1.25, 4.59, -1.29], "O126": [-2.55, 3.33, -3.13], "O134": [5.18, 0.66, -1.31], "O120": [3.67, -1.51, -3.8], "O101": [4.89, 0.67, -3.97]}}, "change of HSE06's formation energy in a cell of twice the area, eV": 0.06, "higher_forms_without_the_electronic_search": {"r²SCAN": [{"eV_higher": 0.44, "net_spin_moment_mu_B": 1, "new_bonds_angstrom": {"Hf49–O106": 2.42, "Hf49–O250": 2.56, "Si187–O262": 1.65, "O205–O262": 1.46}, "broken_bonds_angstrom": {"Si187–O205": 2.29}}, {"eV_higher": 0.51, "net_spin_moment_mu_B": 1, "new_bonds_angstrom": {"Hf49–O250": 2.46, "Si187–O262": 1.72, "O205–O262": 1.33}, "broken_bonds_angstrom": {"Si187–O205": 2.4}}, {"eV_higher": 1.09, "net_spin_moment_mu_B": 1, "new_bonds_angstrom": {"Zr44–O145": 2.48, "O145–O262": 1.39, "Si154–O262": 1.72}, "broken_bonds_angstrom": {"O145–Si154": 2.56}}, {"eV_higher": 1.22, "net_spin_moment_mu_B": 1, "new_bonds_angstrom": {"Hf48–O147": 2.23, "O145–Si187": 1.69, "Si159–O262": 1.79, "Si187–O262": 1.57, "O199–O205": 1.32}, "broken_bonds_angstrom": {"Hf47–O147": 3.4, "Si187–O199": 3.27, "Si187–O205": 3.13}}, {"eV_higher": 1.28, "net_spin_moment_mu_B": 1, "new_bonds_angstrom": {"Si154–O250": 1.78, "O237–O262": 1.33}, "broken_bonds_angstrom": {"Si154–O237": 2.23}}, {"eV_higher": 1.32, "net_spin_moment_mu_B": 1, "new_bonds_angstrom": {"O145–O262": 1.32, "Si154–O262": 1.73}, "broken_bonds_angstrom": {"O145–Si154": 2.57}}]}}, {"charge": "0", "formation_energy_eV": {"HSE06": 0.95, "HISS": 0.94, "r²SCAN": 0.86}, "in_HSE06": {"net_spin_moment_mu_B": 0, "atoms": [{"atom": "O262", "bonds_angstrom": {"O205": 1.439, "Si187": 1.646}, "bond_angles_degrees": [95.8], "iao_charge": -0.45}, {"atom": "Si187", "bonds_angstrom": {"O199": 1.575, "O239": 1.62, "O262": 1.646, "O147": 1.658}, "bond_angles_degrees": [101.5, 102.1, 108.7, 112.9, 114.2, 115.6], "iao_charge": 1.76, "iao_charge_in_the_clean_stack": 1.73}, {"atom": "O205", "bonds_angstrom": {"O262": 1.439, "Zr43": 2.12, "Hf49": 2.156}, "bond_angles_degrees": [113.1, 115.6, 124.7], "iao_charge": -0.4, "iao_charge_in_the_clean_stack": -0.86}], "new_bonds_angstrom": {"Hf49–O250": 2.53, "Si187–O262": 1.65, "O205–O262": 1.44}, "broken_bonds_angstrom": {"Si187–O205": 2.29}, "largest_move_of_a_host_atom_angstrom": {"within 5 Å": 0.45, "beyond": 0.39}, "localised_orbitals": [{"eV": 0.26, "spin": "both", "filling": 1.0, "share_on_the_near_atoms": 0.88, "largest_shares": {"O205": 0.33, "O262": 0.29, "O199": 0.05}}], "included_correction_for_periodic_images_eV": 0.0, "near_atoms_angstrom": {"O262": [0.0, 0.0, 0.0], "O205": [-0.29, 0.48, -1.33], "Si187": [1.52, -0.52, -0.34], "O138": [-2.39, -0.08, 1.08], "O147": [1.51, -1.25, -1.83], "O239": [2.01, -1.72, 0.63], "O199": [2.6, 0.61, -0.56], "O196": [-1.77, -1.61, -1.36], "Si159": [-2.51, -1.37, 0.14], "Zr43": [-0.32, -1.07, -2.78], "O132": [0.44, 2.9, -1.04], "O229": [-2.1, 2.37, 0.11], "Hf49": [-1.51, 2.2, -1.77], "O237": [-1.86, -2.61, 0.96], "Si176": [-2.97, 1.42, 1.07], "O137": [-2.99, 0.88, -1.88], "O115": [-0.9, 0.71, -3.73]}}, "change of HSE06's formation energy in a cell of twice the area, eV": -0.02, "higher_forms_without_the_electronic_search": {"r²SCAN": [{"eV_higher": 0.03, "net_spin_moment_mu_B": 0, "new_bonds_angstrom": {"Hf48–O262": 2.27, "Si165–O262": 1.7, "O241–O262": 1.49}, "broken_bonds_angstrom": {"Si165–O241": 2.62}}, {"eV_higher": 0.26, "net_spin_moment_mu_B": 0, "new_bonds_angstrom": {"Si187–O262": 1.65, "O239–O262": 1.46}, "broken_bonds_angstrom": {"Si187–O239": 2.44}}, {"eV_higher": 0.45, "net_spin_moment_mu_B": 0, "new_bonds_angstrom": {"Si165–O262": 1.67, "O239–O262": 1.48}, "broken_bonds_angstrom": {"Si165–O239": 2.58}}, {"eV_higher": 0.68, "net_spin_moment_mu_B": 0, "new_bonds_angstrom": {"Zr43–O262": 2.18, "Hf49–O250": 2.37, "O115–O205": 1.45, "Si187–O262": 1.58}, "broken_bonds_angstrom": {"Zr43–O115": 2.94, "Si187–O205": 3.37}}, {"eV_higher": 0.76, "net_spin_moment_mu_B": 0, "new_bonds_angstrom": {"Zr44–O262": 2.25, "Hf48–O262": 2.09, "Hf49–O250": 2.37, "O145–O262": 1.47}}, {"eV_higher": 0.91, "net_spin_moment_mu_B": 0, "new_bonds_angstrom": {"Zr43–O262": 2.75, "Hf48–O262": 2.13, "O145–O262": 1.47}}, {"eV_higher": 1.0, "net_spin_moment_mu_B": 2, "new_bonds_angstrom": {"Hf48–O147": 2.2, "Si187–O262": 1.64}, "broken_bonds_angstrom": {"Hf47–O147": 3.21, "Hf48–O118": 2.99}}, {"eV_higher": 1.16, "net_spin_moment_mu_B": 0, "new_bonds_angstrom": {"Zr43–O239": 2.52, "Hf49–O147": 2.19, "Si187–O262": 1.65, "O205–O262": 1.57}, "broken_bonds_angstrom": {"Zr43–O205": 4.55, "Hf47–O147": 3.8, "Hf49–O205": 3.78}}, {"eV_higher": 1.67, "net_spin_moment_mu_B": 0, "new_bonds_angstrom": {"Hf49–O250": 2.45, "Si159–O262": 1.78, "O205–O262": 1.48}}]}}, {"charge": "−1", "formation_energy_eV": {"HSE06": 3.69, "HISS": 4.21, "r²SCAN": 2.6}, "in_HSE06": {"net_spin_moment_mu_B": 1, "atoms": [{"atom": "O262", "bonds_angstrom": {"Si187": 1.646}, "iao_charge": -0.5}, {"atom": "Hf47", "bonds_angstrom": {"O199": 1.944, "O134": 2.018, "O130": 2.086, "O190": 2.113, "O120": 2.149, "O101": 2.201}, "iao_charge": 1.58, "iao_charge_in_the_clean_stack": 1.56}, {"atom": "O147", "bonds_angstrom": {"Si187": 1.739, "Zr43": 2.071, "Hf48": 2.173}, "bond_angles_degrees": [101.7, 104.5, 142.0], "iao_charge": -0.84, "iao_charge_in_the_clean_stack": -0.86}, {"atom": "Hf48", "bonds_angstrom": {"O145": 1.967, "O128": 2.026, "O197": 2.068, "O241": 2.111, "O147": 2.173, "O107": 2.447}, "iao_charge": 1.66, "iao_charge_in_the_clean_stack": 1.65}, {"atom": "O118", "bonds_angstrom": {"Zr42": 2.067, "Hf37": 2.086, "Zr33": 2.13}, "bond_angles_degrees": [107.9, 108.2, 110.5], "iao_charge": -0.78, "iao_charge_in_the_clean_stack": -0.82}], "new_bonds_angstrom": {"Hf48–O147": 2.17, "Si187–O262": 1.65}, "broken_bonds_angstrom": {"Hf47–O147": 3.13, "Hf48–O118": 3.12}, "largest_move_of_a_host_atom_angstrom": {"within 5 Å": 0.99, "beyond": 0.35}, "hirshfeld_spins": {"O262": 0.86}, "hyperfine_couplings_MHz": [{"atom": "O262", "isotope": "O-17", "isotropic": -41.7, "principal_values": [-322.1, 96.7, 100.3]}, {"atom": "O239", "isotope": "O-17", "isotropic": -49.6, "principal_values": [-61.8, -43.5, -43.4]}, {"atom": "Si187", "isotope": "Si-29", "isotropic": 46.7, "principal_values": [44.3, 47.5, 48.3]}, {"atom": "O205", "isotope": "O-17", "isotropic": -22.4, "principal_values": [-38.9, -14.3, -14.1]}], "localised_orbitals": [{"eV": 0.52, "spin": "down", "filling": 1.0, "share_on_the_near_atoms": 0.9, "largest_shares": {"O262": 0.56, "O239": 0.09}}, {"eV": 4.78, "spin": "down", "filling": 0.0, "share_on_the_near_atoms": 0.98, "largest_shares": {"O262": 0.82}}], "included_correction_for_periodic_images_eV": 0.04, "near_atoms_angstrom": {"O262": [0.23, -0.28, 0.97], "Si187": [1.2, -0.52, -0.33], "O205": [-0.08, 0.35, -1.36], "O199": [2.38, 0.48, -0.81], "O138": [-2.37, 0.0, 0.98], "O147": [1.11, -1.79, -1.52], "O239": [2.15, -1.57, 0.66], "O196": [-1.84, -1.67, -1.29], "Si159": [-2.64, -1.33, 0.15], "Zr43": [-0.42, -1.12, -2.74], "Hf49": [-1.3, 1.97, -1.93], "O229": [-2.01, 2.38, -0.08], "O132": [0.42, 3.08, -1.13], "Si176": [-2.9, 1.52, 0.93], "O237": [-2.17, -2.56, 1.09], "O137": [-2.92, 0.78, -1.94], "O115": [-0.96, 0.65, -3.79], "O145": [-0.34, -3.94, -0.34], "Hf47": [3.49, 0.07, -2.35], "O130": [2.31, 1.51, -3.29], "Hf48": [1.07, -3.95, -1.72], "O128": [-0.24, -3.29, -3.11], "O190": [4.07, -1.67, -1.29], "Zr42": [1.95, 3.51, -2.57], "O241": [2.97, -3.74, -0.83], "O134": [5.09, 0.75, -1.32], "O120": [3.61, -1.53, -3.78], "O197": [1.27, 5.39, -1.21], "O107": [2.47, -3.8, -3.71], "O101": [4.85, 0.63, -3.98], "O118": [1.48, 5.1, -3.81], "Zr33": [0.05, 4.43, -5.23], "Hf37": [3.12, -5.59, -4.84]}}, "change of HSE06's formation energy in a cell of twice the area, eV": 0.06, "higher_forms_without_the_electronic_search": {"r²SCAN": [{"eV_higher": 0.14, "net_spin_moment_mu_B": 1, "new_bonds_angstrom": {"Hf48–O147": 2.19, "Si187–O262": 1.64}, "broken_bonds_angstrom": {"Hf47–O147": 3.11, "Hf48–O118": 3.06}}, {"eV_higher": 0.18, "net_spin_moment_mu_B": 1, "new_bonds_angstrom": {"Zr32–O128": 2.65, "Hf39–O145": 2.19, "Zr44–O145": 2.08, "Hf48–O262": 2.08, "Hf49–O250": 2.49, "Si154–O262": 1.59}, "broken_bonds_angstrom": {"O145–Si154": 3.25}}, {"eV_higher": 0.26, "net_spin_moment_mu_B": 1, "new_bonds_angstrom": {"Zr35–O121": 2.38, "Zr41–O262": 2.6, "Hf46–O241": 2.18, "Hf48–O262": 2.0, "Si165–O262": 1.63}, "broken_bonds_angstrom": {"Hf46–O103": 3.01, "Hf48–O241": 2.96, "Si165–O241": 3.64}}, {"eV_higher": 0.85, "net_spin_moment_mu_B": 1, "new_bonds_angstrom": {"Zr44–O262": 2.2, "Hf48–O262": 2.12, "Hf49–O250": 2.23, "Si154–O262": 1.78}}]}}, {"charge": "−2", "formation_energy_eV": {"HSE06": 5.65, "HISS": 6.81, "r²SCAN": 3.88}, "in_HSE06": {"net_spin_moment_mu_B": 0, "atoms": [{"atom": "O262", "bonds_angstrom": {"Si165": 1.601, "Hf48": 1.973}, "bond_angles_degrees": [131.6], "iao_charge": -0.85}, {"atom": "Zr42", "bonds_angstrom": {"O243": 1.927, "O132": 2.181, "O118": 2.182, "O106": 2.209, "O199": 2.24, "O130": 2.292, "O197": 2.295}, "iao_charge": 1.66, "iao_charge_in_the_clean_stack": 1.64}, {"atom": "O98", "bonds_angstrom": {"Zr31": 1.999, "Hf37": 2.064, "Hf46": 2.21}, "bond_angles_degrees": [103.4, 111.4, 137.5], "iao_charge": -0.76, "iao_charge_in_the_clean_stack": -0.81}, {"atom": "Hf48", "bonds_angstrom": {"O241": 1.966, "O262": 1.973, "O197": 2.042, "O145": 2.081, "O128": 2.082}, "iao_charge": 1.61, "iao_charge_in_the_clean_stack": 1.65}, {"atom": "O107", "bonds_angstrom": {"Zr32": 2.031, "Hf37": 2.048, "Zr41": 2.126}, "bond_angles_degrees": [108.1, 112.0, 115.1], "iao_charge": -0.76, "iao_charge_in_the_clean_stack": -0.79}, {"atom": "O118", "bonds_angstrom": {"Zr33": 2.094, "Hf37": 2.101, "Zr42": 2.182}, "bond_angles_degrees": [106.9, 108.0, 120.7], "iao_charge": -0.81, "iao_charge_in_the_clean_stack": -0.82}, {"atom": "Hf49", "bonds_angstrom": {"O229": 1.98, "O137": 1.988, "O126": 2.095, "O132": 2.161, "O205": 2.171, "O250": 2.362}, "iao_charge": 1.6, "iao_charge_in_the_clean_stack": 1.63}, {"atom": "O115", "bonds_angstrom": {"Zr43": 2.02, "Zr34": 2.146, "Hf38": 2.203}, "bond_angles_degrees": [103.9, 104.6, 106.2], "iao_charge": -0.78, "iao_charge_in_the_clean_stack": -0.81}], "new_bonds_angstrom": {"Zr31–O130": 2.43, "Zr35–O121": 2.58, "Zr42–O199": 2.24, "Hf48–O262": 1.97, "Hf49–O250": 2.36, "Si165–O262": 1.6}, "broken_bonds_angstrom": {"Zr42–O98": 2.88, "Hf48–O107": 2.92, "Hf48–O118": 3.19, "Hf49–O115": 2.84, "Si165–O241": 3.02}, "largest_move_of_a_host_atom_angstrom": {"within 5 Å": 1.16, "beyond": 0.58}, "included_correction_for_periodic_images_eV": -0.08, "near_atoms_angstrom": {"O205": [-0.25, 0.59, -1.07], "Si187": [1.33, 0.44, -0.76], "O239": [1.95, -0.35, 0.51], "O138": [-2.32, -0.03, 1.08], "O147": [1.58, -0.63, -2.03], "O196": [-1.72, -1.61, -1.29], "Si159": [-2.51, -1.33, 0.16], "Zr43": [-0.31, -1.02, -2.72], "O199": [2.4, 1.54, -1.19], "Hf49": [-1.49, 2.29, -1.62], "O262": [1.52, -2.78, -0.11], "O132": [0.38, 3.05, -0.86], "Si165": [2.74, -1.77, 0.14], "O229": [-2.2, 2.46, 0.23], "O237": [-1.95, -2.57, 1.05], "O137": [-2.9, 0.89, -1.8], "Si176": [-3.03, 1.43, 1.11], "O115": [-0.85, 0.6, -3.8], "O128": [0.05, -3.11, -2.98], "O145": [-0.49, -4.45, -0.37], "Hf48": [1.19, -4.1, -1.54], "Zr42": [1.94, 3.41, -2.35], "O106": [0.37, 2.84, -3.79], "O130": [2.63, 1.65, -3.64], "O250": [-1.46, 4.6, -1.15], "Hf38": [0.97, 1.16, -4.91], "O126": [-2.52, 3.34, -3.1], "O197": [1.22, 5.24, -1.16], "O241": [3.15, -4.28, -1.5], "O243": [3.67, 3.96, -1.72], "Zr34": [-2.18, -0.12, -5.33], "Zr41": [4.25, -3.29, -2.69], "O107": [2.69, -3.84, -4.03], "Zr32": [2.22, -2.33, -5.31], "O118": [1.65, 5.01, -3.79], "Zr33": [0.17, 4.4, -5.15], "O98": [3.93, 3.87, -4.37], "Zr31": [4.38, 2.14, -5.27], "Hf46": [5.3, 4.29, -2.7], "Hf37": [3.21, -5.6, -4.93]}}, "higher_forms_without_the_electronic_search": {"HSE06": [{"eV_higher": 0.09, "net_spin_moment_mu_B": 0, "new_bonds_angstrom": {"Zr32–O128": 2.36, "Hf39–O145": 2.07, "Zr44–O145": 2.04, "Hf48–O262": 2.08, "Hf49–O250": 2.5, "Si154–O262": 1.58}, "broken_bonds_angstrom": {"O145–Si154": 3.16}}], "r²SCAN": [{"eV_higher": 0.07, "net_spin_moment_mu_B": 0, "new_bonds_angstrom": {"Zr31–O130": 2.43, "Zr35–O121": 2.57, "Zr42–O199": 2.26, "Hf48–O262": 1.98, "Hf49–O250": 2.4, "Si165–O262": 1.6}, "broken_bonds_angstrom": {"Hf48–O107": 2.84, "Hf48–O118": 3.06, "Si165–O241": 3.01}}, {"eV_higher": 0.93, "net_spin_moment_mu_B": 0, "new_bonds_angstrom": {"Hf48–O147": 2.21, "Si159–O262": 1.77, "Si187–O262": 1.58}, "broken_bonds_angstrom": {"Hf47–O147": 2.92, "Si187–O205": 2.41}}, {"eV_higher": 1.0, "net_spin_moment_mu_B": 0, "new_bonds_angstrom": {"Zr44–O145": 2.05, "Hf48–O262": 2.0, "Hf49–O250": 2.19, "Si154–O262": 1.67}}]}}], "to_add_to_HSE06's_formation_energies_eV": {"with O from amorphous SiO₂ that is in equilibrium with the element Si": 4.29}, "agreement_of_the_functionals": {"formation_energies_of_one_sign": "4 of 5"}, "run_times": ["r²SCAN relaxation in our DFT code, 47 runs (261 to 262 atoms): 148 to 2,743 s each on 16 vCPUs (AMD EPYC, AMD EPYC 9755, Intel Xeon, Intel Xeon 6975P-C).", "search of the defect's forms with the learned potential PET-MAD, 2 runs (262 atoms): 366 to 378 s each on 16 vCPUs (AMD EPYC).", "r²SCAN single point with a search for lower states in our DFT code, 6 runs (261 to 262 atoms): 239 to 3,199 s each on 16 vCPUs (AMD EPYC, Intel Xeon).", "r²SCAN rough single points on the proposed forms in our DFT code, 7 runs (262 atoms): 146 to 697 s each on 16 vCPUs (AMD EPYC, Intel Xeon).", "relaxations with a learned potential, and not DFT, 10 runs (262 atoms): 5 to 15 s each on one shared H100.", "r²SCAN relaxation in our DFT code, 8 runs (261 to 262 atoms): 16 to 38 s each on one H100.", "r²SCAN single point with a search for lower states in our DFT code, 3 runs (262 atoms): 18 to 19 s each on one H100.", "HSE06 relaxation in our DFT code (261 atoms): 552 s on 16 vCPUs (AMD EPYC).", "HSE06 single point with a search for lower states in our DFT code (261 atoms): 51 s on one H200.", "HSE06 relaxation in our DFT code, 13 runs (262 to 523 atoms): 22 to 132 s each on one H100.", "HSE06 single point with a search for lower states in our DFT code, 11 runs (262 atoms): 53 to 243 s each on one H100.", "HISS single point with a search for lower states in our DFT code, 6 runs (261 to 262 atoms): 71 to 83 s each on one H100.", "TASK single point with a search for lower states in our DFT code, 5 runs (262 atoms): 17 to 23 s each on one H100.", "TASK single point with a search for lower states in our DFT code (261 atoms): 261 s on 16 vCPUs (AMD EPYC).", "HSE06 relaxation in our DFT code (522 atoms): 51 s on one H200."]}